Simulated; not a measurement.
{"formula": "CaLaSbTe", "space_group": "R3m", "property": "spin–orbit splittings at the band edges", "method": {"name": "r²SCAN with spin–orbit coupling", "program": "dft", "known_error": "In our tests on 11 semiconductors with no atom heavier than tellurium, r²SCAN's split-off energies were typically 5% under the measured ones (in Carrier and Wei, arXiv:cond-mat/0403409), while its gaps are usually too narrow, and its spin splittings have had only one test against measurement (Sakano et al., arXiv:1205.3005)."}, "notes": ["The bands, and so the gap, were made self-consistent with spin–orbit coupling, with no atom moved.", "Coordinates of k are in the reciprocal axes of the conventional cell.", "The remaining notes are on the crystal's structure and ground state.", "Without spin–orbit coupling, a narrow gap in r²SCAN+rVV10 of a compound of Sb, Te, Hg or Tl can be too wide as well as too narrow.", "With spin–orbit coupling a gap in r²SCAN+rVV10 is usually too narrow, so it needn't be nearer the real one than the gap without."], "structure": {"cell": {"a": 4.59, "c": 22.221}, "sites": [["Ca", "3a", 0, 0, 0], ["La", "3a", 0, 0, 0.4921], ["Sb", "3a", 0, 0, 0.7462], ["Te", "3a", 0, 0, 0.2485]], "relaxed_in": "r²SCAN+rVV10", "starting_structure": "a calculated one from the Alexandria database"}, "values": {"r²SCAN_gap_without_the_coupling_eV": 0.69, "r²SCAN_gap_with_the_coupling_eV": 0.49, "valence_top_at": "Γ", "conduction_bottom_at": "zone-boundary point k = (0, 0.5, 1)", "valence_split_off_energy_eV": 0.62, "valence_spin_splitting_meV": 0, "valence_spin_splitting_coefficient_α_eV_Å": "under 0.05", "conduction_spin_splitting_meV": 0, "conduction_spin_splitting_coefficient_α_eV_Å": 0.22}, "ground_state": {"method": "r²SCAN+rVV10", "program": "dft", "energy_above_hull_meV_per_atom": 62, "magnetic_order": "none"}, "notes_on_the_results": {"notes": ["Without the coupling, the valence edge at Γ has three levels within 104 meV. With it, the second pair of levels there lies 60 meV lower than the first, and the third 659 meV lower. That fits one threefold level which the crystal field has split, with a split-off energy of 623 meV, though the levels' orbitals weren't examined.", "Without the coupling, the conduction edge isn't a threefold level that lies clear of the other bands, so it gets no split-off energy.", "Spins at the valence edge: the band's two branches lie within 1 meV of each other. Near Γ they have no splitting that is linear in k, or one with a coefficient under 0.05 eV Å.", "Spins at the conduction edge: the band's two branches lie within 1 meV of each other. Near the zone-boundary point k = (0, 0.5, 1) they part by 2αk, with a linear coefficient α of 0.22 eV Å along [1 0 0] and next to nothing across it. The spins keep mostly to one axis, roughly along [1 3 −1]. Their component along it makes up 99% of their squared length, with each direction of k weighted by its splitting squared. The points that are equivalent to it, or nearly, have other axes, and over them all the share is 35%. Rashba's pattern makes up 55% of the spins' squared length, with the same weights."]}, "run_times": {"this_property": ["r²SCAN single point, 2 runs (4 atoms): 6 s (64 k-points) and 11 s (256 k-points) on 4 vCPUs (AMD EPYC).", "r²SCAN single point with band energies, 2 runs (4 atoms, 196 k-points): 9 s (bands at 8 k-points) and 20 s (bands at 98 k-points) on 4 vCPUs (AMD EPYC).", "r²SCAN+SOC single point with band energies (4 atoms, 108 k-points, with a search for the band edges over many further k-points): 23 s on 16 vCPUs (Intel Xeon).", "Together these used 9.2 vCPU-minutes."]}}